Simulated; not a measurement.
{"formula": "Al(SO4)F", "space_group": "C2/c", "property": "dielectric response", "method": {"name": "r²SCAN perturbation theory, at 0 K", "program": "dft", "known_error": "In our tests against measurements, in r²SCAN, electronic permittivities of main-group and closed-shell compounds were typically 4% too high (65 crystals), and static ones under 20 were 4% off (85, mostly measured at room temperature)."}, "notes": ["The indices and the reflectance, at normal incidence, hold well below the gap and above the vibrations, and the polarisability is by Clausius and Mossotti's relation. A single permittivity is a mean over directions, and the single index and the reflectance follow from the mean electronic permittivity. The principal indices are listed lowest first, and the birefringence is their spread.", "Tensors have x along a and y in the plane of a and b, and a Born tensor is that of the atom at its site's listed position, with a row for each direction of the field. An element's sites are numbered in the structure's order.", "The listed frequencies are harmonic, at Γ and transverse, with each degenerate set given once. Stability away from Γ wasn't calculated.", "The remaining notes are on the crystal's structure and ground state.", "The gap in r²SCAN is typically 20 to 30% too narrow, by our tests."], "values": {"static_permittivity": 5.53, "electronic_permittivity": 2.4, "ionic_permittivity": 3.13, "refractive_index": 1.55, "principal_refractive_indices": [1.527, 1.551, 1.568], "birefringence": 0.042, "reflectance_below_the_gap": 0.046, "electronic_polarisability_Å3_per_formula_unit": 5.81, "static_permittivity_tensor": [[5.52, 0, 0.83], [0, 5.5, 0], [0.83, 0, 5.58]], "electronic_permittivity_tensor": [[2.39, 0, 0.06], [0, 2.41, 0], [0.06, 0, 2.4]], "born_charges_e": [{"site": "Al", "mean": 3.31, "tensor": [[3.32, -0.64, -0.05], [-0.66, 3.33, 0.21], [0.46, 0.34, 3.29]]}, {"site": "S", "mean": 3.63, "tensor": [[3.56, 0, 0.54], [0, 3.67, 0], [0.09, 0, 3.65]]}, {"site": "O1", "mean": -1.43, "tensor": [[-1.22, 0.41, 0.27], [0.42, -1.73, -0.58], [0.29, -0.63, -1.33]]}, {"site": "O2", "mean": -1.49, "tensor": [[-1.73, -0.59, -0.68], [-0.59, -1.32, -0.45], [-0.69, -0.44, -1.42]]}, {"site": "F", "mean": -1.1, "tensor": [[-1.0, 0, 0.34], [0, -0.89, 0], [0.24, 0, -1.42]]}], "infrared_active_frequencies_cm-1": [161, 163, 284, 291, 301, 304, 357, 375, 408, 442, 453, 566, 597, 616, 633, 661, 700, 1083, 1145, 1175, 1179], "permittivity_that_each_adds": [0.01, 0.0, 0.11, 0.07, 0.01, 0.16, 0.53, 0.74, 0.51, 0.01, 0.23, 0.11, 0.0, 0.02, 0.2, 0.0, 0.01, 0.02, 0.11, 0.12, 0.16], "other_optical_frequencies_cm-1": [47, 140, 145, 277, 296, 296, 318, 324, 442, 518, 541, 626, 637, 674, 1082, 1120, 1130, 1235], "highest_polar_longitudinal_frequency_cm-1": 1305}, "structure": {"cell": {"a": 6.549, "b": 7.651, "c": 6.81, "beta": 116.28}, "sites": [["Al", "4a", 0, 0, 0], ["S", "4e", 0, 0.3356, 0.25], ["O", "8f", 0.0803, 0.2257, 0.1201], ["O", "8f", 0.187, 0.448, 0.3962], ["F", "4e", 0, 0.9234, 0.25]], "relaxed_in": "r²SCAN", "starting_structure": "a calculated one from the Open Quantum Materials Database"}, "ground_state": {"method": "r²SCAN", "program": "dft", "energy_above_hull_meV_per_atom": 0, "magnetic_order": "none"}, "notes_on_the_results": {"notes": ["Of the 3.13 that the ions add to the mean permittivity, 0.74 comes from the vibration at 375 cm⁻¹ (kinetic energy 64% Al and 29% O), 0.53 from that at 357 cm⁻¹ (74% Al and 23% O) and 0.51 from that at 408 cm⁻¹ (52% Al and 46% O). The lowest vibration that adds 0.1 or more is at 284 cm⁻¹ (48% Al, 23% O and 20% F), and adds 0.11. The polar vibrations' mean frequency, weighted by what each adds and taken over inverse squares, is 406 cm⁻¹.", "The lowest optical vibration's kinetic energy is 86% O, and the highest one's 59% O and 40% S.", "The structure's symmetry forbids piezoelectricity.", "The remaining notes are on the crystal's structure and ground state.", "The crystal's relaxation began in space group P-1 with 14 atoms in the primitive cell, and ended within 0.03 Å of the higher symmetry of space group C2/c."]}, "run_times": {"this_property": ["r²SCAN DFPT Γ-point phonons, permittivity and Born charges with their ground state (14 atoms, 72 k-points, further k-points of its own for the field's response): 24 s on 16 vCPUs (AMD EPYC)."]}}